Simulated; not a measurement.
{"formula": "Hg3O2(SO4)", "space_group": "P3_1", "property": "band gap", "method": {"name": "HSE06, without phonons or spin–orbit coupling, but for the values that name the coupling", "program": "dft", "known_error": "In our tests on 150 semiconductors to which it gave 1 to 4 eV, HSE06 missed the measured gap by 0.3 eV on average, and was up to about 1 eV too narrow in ionic ones."}, "notes": ["The change that spin–orbit coupling makes to the gap is from HSE06 made self-consistent with it."], "structure": {"cell": {"a": 7.066, "c": 10.226}, "sites": [["Hg", "3a", 0, 0.2967, 0], ["Hg", "3a", 0.1908, 0.689, 0.3455], ["Hg", "3a", 0.5007, 0.3099, 0.9873], ["S", "3a", 0.0088, 0.7789, -0.0038], ["O", "3a", 0.0604, 0.266, 0.2558], ["O", "3a", 0.0762, 0.6746, 0.0982], ["O", "3a", 0.1149, 0.0124, 0.3921], ["O", "3a", 0.1509, 0.6703, 0.6203], ["O", "3a", 0.392, 0.2515, 0.2355], ["O", "3a", 0.4761, 0.3289, 0.7131]], "relaxed_in": "r²SCAN", "starting_structure": "a measured one from the Crystallography Open Database"}, "values": {"band_gap_eV": 2.11, "gap_type": "indirect", "valence_top_at": "L", "conduction_bottom_at": "Γ", "least_direct_gap_eV": 2.38, "least_direct_gap_at": "Γ", "band_gap_with_spin_orbit_eV": 2.07, "least_direct_gap_with_spin_orbit_eV": 2.34}, "ground_state": {"method": "r²SCAN", "program": "dft", "energy_above_hull_meV_per_atom": 0, "band_gap_eV": 1.02, "band_gap_with_spin_orbit_eV": 0.98, "magnetic_order": "none"}, "run_times": {"this_property": ["HSE06 single point with band energies, 2 runs (30 atoms): 32 s (12 k-points, bands at 1 k-point) and 88 s (36 k-points, bands at 2 k-points) on 16 vCPUs (AMD EPYC).", "HSE06+SOC single point with band energies (30 atoms, 12 k-points, bands at 1 k-point): 2.7 min on 32 vCPUs (AMD EPYC).", "Together these used 2.0 vCPU-hours."]}}